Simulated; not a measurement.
{"formula": "KGdZnS3", "space_group": "Cmcm", "property": "band gap", "method": {"name": "HSE06, without phonons or spin–orbit coupling", "program": "dft", "known_error": "In our tests on 150 semiconductors to which it gave 1 to 4 eV, HSE06 missed the measured gap by 0.3 eV on average, and was up to about 1 eV too narrow in ionic ones."}, "notes": ["Whether the gap is direct is judged in the zone of the magnetic cell, which is twice as large as the crystal's primitive cell and folds its bands.", "HSE06 with spin–orbit coupling isn't set up here for magnets.", "The remaining notes are on the crystal's structure and ground state.", "r²SCAN+rVV10 can choose the wrong magnetic order, or give one to a crystal that really has none."], "values": {"band_gap_eV": 3.58, "gap_type": "indirect", "least_direct_gap_eV": 3.72, "band_gap_with_spin_orbit_eV": null}, "structure": {"cell": {"a": 3.99, "b": 13.849, "c": 10.603}, "sites": [["K", "4c", 0, 0.2564, 0.25], ["Gd", "4a", 0, 0, 0], ["Zn", "4c", 0, 0.5383, 0.25], ["S", "4c", 0, 0.9377, 0.25], ["S", "8f", 0, 0.3727, 0.5676]], "relaxed_in": "r²SCAN+rVV10", "starting_structure": "a calculated one from the Alexandria database"}, "ground_state": {"method": "r²SCAN+rVV10", "program": "dft", "energy_above_hull_meV_per_atom": 35, "band_gap_eV": 2.98, "magnetic_order": "antiferromagnetic"}, "run_times": {"this_property": ["HSE06 single point with band energies (24 atoms, 12 k-points, bands at 6 k-points, spin-polarised): 65 s on 16 vCPUs (Intel Xeon)."]}}